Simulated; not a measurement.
{"formula": "NiPtZn2", "space_group": "Fm-3m", "property": "plasma frequency and Fermi velocity", "method": {"name": "r²SCAN", "program": "The DFT code and BoltzTraP2 26.3.1", "known_error": "In our tests on 28 metals, its plasma frequencies missed the measured ones by 13% in the median and were mostly too high, most of all in the magnets Fe and FeSn, at 1.7 and 2.6 times the measured."}, "notes": ["BoltzTraP2 interpolated the bands from 145 irreducible k-points. The sums over the Fermi surface are at 300 K, without spin–orbit coupling. The plasma frequency is Drude's, unscreened. All electrons are taken to have one mean free path λ, which isn't calculated. Correlations that make electrons heavier are left out.", "These are the figures of the magnetic order that is given, and can change much with that order."], "caution": "The crystal's structure or ground state is in some doubt; see the notes after the results.", "values": {"plasma_frequency_eV": 6.61, "rms_fermi_velocity_1e5_m_per_s": 7.67, "resistivity_times_mean_free_path_1e-16_ohm_m2": 9.96, "spin_polarisation_of_current_percent": 34}, "structure": {"cell": {"a": 5.926}, "sites": [["Ni", "4a", 0, 0, 0], ["Pt", "4b", 0.5, 0.5, 0.5], ["Zn", "8c", 0.25, 0.25, 0.25]], "relaxed_in": "r²SCAN", "starting_structure": "a calculated one from the Open Quantum Materials Database"}, "ground_state": {"method": "r²SCAN", "program": "dft", "energy_above_hull_meV_per_atom": 31, "magnetic_order": "ferromagnetic"}, "notes_on_the_results": {"notes": ["The mean plasma frequency is 5.42 eV for the majority spin and 3.79 eV for the minority spin, which add in squares. In these sums the two spins have 0.19 and 0.18 states per eV and atom, with root-mean-square velocities of 8.75 and 6.33 × 10⁵ m/s. With one relaxation time, the current's spin polarisation is 34%, in favour of the majority spin.", "The remaining notes are on the crystal's structure and ground state.", "The crystal lies 31 meV per atom above another structure of this formula, one from OQMD in space group I4/mmm.", "DFT often gives a metal weak moments that the real one lacks, so this one's may not be real."]}, "run_times": {"this_property": ["r²SCAN single point with band energies, 3 runs (4 atoms, 16×16×16 k-mesh, spin-polarised): from 14 s (bands at 56 k-points) to 38 s (bands at 320 k-points) on 4 vCPUs (Intel Xeon), summing to 66 s.", "BoltzTraP2, band interpolation and Boltzmann transport, 2 runs (4 atoms, 8 bands): 9 s (56 irreducible k-points) and 9 s (145 irreducible k-points) on 4 vCPUs (AMD EPYC).", "Together these used 5.6 vCPU-minutes."]}}